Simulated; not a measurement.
{"formula": "BaFeSi4O10", "space_group": "P4/nmm", "property": "relaxed structure and formation energy", "method": {"name": "r²SCAN+U (U = 2.5 eV on Fe)", "program": "dft", "known_error": "On oxides and halides with a U in our tests, it missed measured formation enthalpies by 0.03 eV per atom and volumes by 1% on average. Its competing phases and elements may have used any of our builds. Put on one zero, their energies agreed within 0.13 meV per atom in nine of ten, but about one magnetic run in fifty ended in another state."}, "notes": ["A learned potential took the relaxation's first steps, and DFT finished it. No distortion of lower symmetry was looked for, except any that an order of spins or orbitals brings, so the crystal may be unstable against one.", "The hull is built from a list of measured and predicted phases of these elements, in the same method. Most of those were relaxed by a learned potential and then loosely by DFT, which in a few left the potential's cell as it was.", "The energies of the metals with a U, and of O₂, F₂ and Cl₂, each have a shift that is fitted to measured formation enthalpies.", "A label such as O1 counts that element's sites, in the structure's order.", "The formation energy is relative to bcc Ba, Fe's fitted energy, diamond Si and O₂'s fitted energy.", "The relaxed crystal is itself among the listed phases, one from the Materials Project.", "In our tests on oxides, the gap in r²SCAN with a U missed measured ones by 0.5 eV on average, and was about as often too wide as too narrow.", "r²SCAN+U can choose the wrong magnetic order, or give one to a crystal that really has none."], "caution": "Some of these results are doubtful; see the notes after them.", "structure": {"origin_choice": 2, "cell": {"a": 7.619, "c": 7.926}, "sites": [["Ba", "2a", 0.75, 0.25, 0], ["Fe", "2c", 0.25, 0.25, 0.1771], ["Si", "8j", 0.0422, 0.0422, 0.695], ["O", "4e", 0, 0, 0.5], ["O", "8i", 0.25, 0.0032, 0.7286], ["O", "8j", 0.0659, 0.0659, 0.1702]], "relaxed_in": "r²SCAN+U (U = 2.5 eV on Fe)", "before_relaxation": {"source": "a calculated one from the Open Quantum Materials Database", "space_group": "P4/nmm", "origin_choice": 2, "cell": {"a": 7.581, "c": 7.893}, "sites": [["Ba", "2a", 0.75, 0.25, 0], ["Fe", "2c", 0.25, 0.25, 0.173], ["Si", "8j", 0.041, 0.041, 0.6968], ["O", "4e", 0, 0, 0.5], ["O", "8i", 0.25, 0.0004, 0.7306], ["O", "8j", 0.0667, 0.0667, 0.1653]]}}, "values": {"formation_energy_eV_per_atom": -2.985, "energy_above_hull_meV_per_atom": 10, "band_gap_eV": 3.48, "gap_is_direct": false, "least_direct_gap_eV": 3.69, "density_g_per_cm3": 3.36, "volume_Å3_per_atom": 14.38, "magnetic_order": "ferromagnetic", "kind_of_order_is_decided_in_this_method": false, "net_moment_μB_per_formula_unit": 4.0, "dimensions_of_bonding": 3, "is_polar": false, "nearest_neighbours_Å": {"Si–O": 1.58, "Fe–O": 1.98, "Ba–O": 2.89}, "neighbours": {"Ba": "12 O (4 at 2.89 and 8 at 3.10 Å)", "Fe": "4 O at 1.98 Å [FeO₄ square]", "Si": "4 O (1 at 1.58, 1 at 1.61 and 2 at 1.63 Å) [SiO₄ tetrahedron, angles 107 to 116°]", "O1": "2 Si at 1.61 Å (180° apart)", "O2": "2 Si at 1.63 Å (152° apart) and 1 Ba at 2.89 Å", "O3": "1 Si at 1.58 Å, 1 Fe at 1.98 Å (Si–O–Fe 136°) and 2 Ba at 3.10 Å"}, "shortest_distances_of_other_pairs_Å": {"Si–Si": 3.17, "Fe–Si": 3.31, "Ba–Si": 3.65}, "lowest_mixture_of_other_formulas": [{"formula": "SiO2", "space_group": "P3_221", "share_of_atoms": 0.375, "formation_energy_eV_per_atom": -3.12, "structure_is_from": "the Materials Project"}, {"formula": "BaFe2Si2O7", "space_group": "P2_1/c", "share_of_atoms": 0.375, "formation_energy_eV_per_atom": -2.684, "structure_is_from": "the Materials Project"}, {"formula": "BaSi2O5", "space_group": "Pnma", "share_of_atoms": 0.25, "formation_energy_eV_per_atom": -3.268, "structure_is_from": "the Materials Project"}], "energy_above_that_mixture_meV_per_atom": 8}, "measured": ["Measured on BaFeSi4O10 (gillespite, P4/ncc): density 3.404 g/cm³ (calculated from cell, X-ray).", "Measured on BaFeSi4O10 (gillespite, P4/ncc): density 3.402 g/cm³.", "Measured on BaFeSi4O10 (gillespite, P4/ncc): density 3.33 g/cm³.", "Measured on BaFeSi4O10 (P21212): volume 13.62 Å³/atom (diffraction)."], "notes_on_the_results": {"notes": ["The lowest orders that were compared lie within 1 meV per magnetic atom of each other, so in this method the crystal would order only below about 10 K, if at all, unless other pairs of spins couple more strongly.", "Through its 12 O, Ba shares edges with 4 Ba, 4 Fe and 8 Si. Through its 4 O, Fe shares edges with 4 Ba, and corners with 4 Si. Through its 4 O, Si shares edges with 2 Ba, and corners with 1 Fe and 3 Si (Si–O–Si 152 to 180°).", "The crystal lies 10 meV per atom above another structure of this formula, a measured one (COD 9000418) in space group P4/ncc. That structure has a formation energy of −2.995 eV per atom and 14.4 Å³ per atom, and is listed with 64 atoms in its primitive cell. On its own mesh of k-points, that structure's gap is 3.8 eV in r²SCAN+U (a full calculation may find another magnetic order, and a gap that differs by about 1 eV).", "The magnetic order is undecided, since the lowest states are too close to rank with confidence.", "The gap depends on the order: in r²SCAN+U and on the same k-points, another state, with opposed spins and no net moment, has a gap that is 0.16 eV wider.", "Occupations of the d shells' natural orbitals, out of 1 for each spin, with U = 2.5 eV on Fe: Fe, majority 1.00 × 3, 0.99, 0.97 and minority 0.91, 0.17, 0.06, 0.03 × 2.", "The electrons with a U may settle in several states, and this is the lowest that a search found in this cell.", "The band gap runs from the top of the valence bands at Z in the minority spin to the bottom of the conduction bands at Γ in the other. The least direct gap within one spin lies at Γ."]}, "run_times": {"relaxation_and_ground_state": ["The learned potential PET-OMat, first guess at the structure, which DFT may not use (32 atoms): 14 s on 4 vCPUs (AMD EPYC).", "r²SCAN+U single point, 9 runs (32 atoms): from 17 s (3×3×3 k-mesh, light settings) to 52 s (32 k-points, spin-polarised, light settings) on 4 vCPUs, summing to 4.9 min.", "r²SCAN+U single point, 5 runs (spin-polarised): from 12 s (64 atoms, 18 k-points, light settings) to 27 s (32 atoms, 5×5×5 k-mesh) on 16 vCPUs (AMD EPYC), summing to 94 s.", "r²SCAN+U search for the lowest filling of the orbitals, 2 runs (32 atoms, 8 k-points, spin-polarised, light settings): 21 to 25 s each on 4 vCPUs (AMD EPYC).", "r²SCAN+U relaxation (32 atoms, 3×3×3 k-mesh, spin-polarised, 6 steps): 19 s on 16 vCPUs (AMD EPYC).", "r²SCAN+U single point with band energies, 2 runs (32 atoms, 5×5×5 k-mesh, spin-polarised): 21 s (bands at 12 k-points) and 35 s (bands at 34 k-points) on 16 vCPUs (AMD EPYC).", "Together these used 69 vCPU-minutes."]}}